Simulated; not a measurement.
{"formula": "YAmV2O8", "space_group": "I-4m2", "property": "magnetic ground state among collinear orders", "method": {"name": "r²SCAN", "program": "dft", "known_error": "On compounds of Ce, Yb and the actinides in our tests, it told rightly whether a magnet has a net moment or is an antiferromagnet in 29 of 41, and gave moments to 30 of 43 that have no magnetic order."}, "notes": ["The moments are spins alone, and a site's is that within a sphere whose radius is about 0.4 of its atom's shortest bond.", "The values with spin–orbit coupling rest on a further run, with no atom moved and the spins started along c. All the others leave it out.", "Nearly all the compounds of Am from which the hull is built are copies of like elements' compounds, so a missing competing phase is likelier than usual.", "A partly filled 5f shell has several states in r²SCAN, and a calculation can end in one that is up to 0.1 eV per atom above the lowest, with another gap and another ranking of the magnetic orders. In our tests against measurement, r²SCAN bound trivalent americium too weakly, by about 0.8 eV for each Am atom, and tetravalent by 0.4. So it can make americium divalent where it really isn't.", "The moments on americium are the spins alone, without the orbital moment. In trivalent americium, the usual kind, the orbital moment cancels the spin, so americium may really have no moment.", "The fillings of the 5f orbitals in these states weren't compared, so some of the difference between them may not be a coupling of the spins.", "r²SCAN puts the filled 5f levels of americium too high and the empty ones too low, so the real gap may be much wider than r²SCAN's, as it was by 1.5 to 2 eV in our tests of three dioxides.", "The ground state's two gaps alone don't show whether spin–orbit coupling has inverted the bands.", "With spin–orbit coupling a gap in r²SCAN is usually too narrow, unless the bands are inverted, so it needn't be nearer the real one than the gap without."], "caution": "Some of these results are doubtful; see the notes after them.", "values": {"magnetic_order": "antiferromagnetic", "kind_of_order_is_decided_in_this_method": true, "net_moment_μB_per_formula_unit": 0.0, "site_moments_μB": {"Am": [5.39, -5.39]}, "with_spin_orbit": {"sizes_of_spin_moments_μB": {"Am": 5.19}}, "without_it_on_the_same_k_points": {"sizes_of_spin_moments_μB": {"Am": 5.39}}, "list_of_orders_from_another_structure_or_filling": [{"order": "the ground state's order (spins opposed in half of the Am–Am pairs at 6.01 Å, none at 6.35 Å and all at 7.21 Å)", "energy_meV_per_magnetic_atom": -156}, {"order": "spins opposed in half of the Am–Am pairs at 6.01 Å, all at 6.35 Å and half at 7.21 Å", "energy_meV_per_magnetic_atom": -108}, {"order": "spins opposed in all of the Am–Am pairs at 6.01 Å, none at 6.35 Å and none at 7.21 Å", "energy_meV_per_magnetic_atom": -106}, {"order": "parallel spins", "energy_meV_per_magnetic_atom": 0}]}, "structure": {"cell": {"a": 7.215, "c": 6.347}, "sites": [["Y", "2a", 0, 0, 0], ["Am", "2c", 0, 0.5, 0.25], ["V", "2b", 0, 0, 0.5], ["V", "2d", 0, 0.5, 0.75], ["O", "8i", 0.1801, 0, 0.6752], ["O", "8i", 0.3148, 0, 0.0817]], "relaxed_in": "r²SCAN", "starting_structure": "a guess, made by putting other elements into another crystal's structure, with its cell estimated from like compounds, by learned potentials and a fit to DFT's volumes"}, "ground_state": {"method": "r²SCAN", "program": "dft", "energy_above_hull_meV_per_atom": 4}, "notes_on_the_results": {"notes": ["By their coarse meshes of k-points, the list's energies can be several meV off.", "Spins are opposed in half of the Am–Am pairs at 6.01 Å and in none at 6.35 Å. The spins form alternating (110) layers, 5.1 Å apart. With its spins parallel, the net moment is 6.00 μB per formula unit, which counts the spin outside the spheres too.", "This is the lowest state found from 14 collinear starts. The list's distances and energies, per Am, are from rougher runs with fewer k-points, on the structure to which parallel spins first relaxed. With the full k-points, and relaxed only where that promised a gain, this state lies 23 meV per Am below parallel spins. Relaxing this order promised next to no gain, so its structure is the one to which the parallel start relaxed. The list leaves out further states, from +12.8 up. In the list, the state at 0 is a metal.", "Parallel spins gain 132 meV per Am on leaving the crystal's symmetry, under which the electrons share a degenerate level's orbitals equally. That comes from filling some of those orbitals rather than others, together with the distortion, and mostly from the filling if the atoms hardly move. The comparison of the orders allows for it.", "Spin–orbit coupling, which the search of orders leaves out, splits an f shell's levels by itself, so the real crystal may gain nothing by distorting.", "The list is from before parallel spins gained 132 meV per Am, so its differences hold much of that gain, and aren't couplings of the spins."]}}